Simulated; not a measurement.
{"formula": "ZnSO4", "space_group": "Pnma", "property": "point defect", "of": {"defect": "C on O's site", "site": ["O", "8d", 0.125, 0.0663, 0.3331]}, "method": {"name": "DD-RSH-CAM supercell at one k-point, with the atoms held where r²SCAN left them after a search in PBEsol, and corrected for its size", "program": "VASP 6.6.1, with our DFT code for the band gap and the permittivities, and pydefect 0.10.1 for the correction", "known_error": "Four deep acceptors' levels were 0.4 to 1.2 eV deeper than measured."}, "notes": ["Only the nearest neighbours are listed, so longer bonds may be left out.", "The remaining notes are on the crystal's structure and ground state.", "The gap in r²SCAN is typically 20 to 30% too narrow, by our tests."], "caution": "Some of these results are doubtful; see the notes after them.", "structure": {"cell": {"a": 8.615, "b": 6.678, "c": 4.763}, "sites": [["Zn", "4a", 0, 0, 0], ["S", "4c", 0.1785, 0.25, 0.4709], ["O", "4c", 0.1261, 0.25, 0.7676], ["O", "4c", 0.353, 0.25, 0.453], ["O", "8d", 0.125, 0.0663, 0.3331]], "relaxed_in": "r²SCAN", "starting_structure": "a measured one from the Crystallography Open Database"}, "values": {"host_band_gap_eV": 8.89, "stable_charges": [2, 1, 0, -2], "transition_levels": [{"charges": "+2/+1", "above_valence_band_eV": 4.63, "below_conduction_band_eV": 4.27}, {"charges": "+1/0", "above_valence_band_eV": 4.84, "below_conduction_band_eV": 4.06}, {"charges": "0/-2", "above_valence_band_eV": 5.49, "below_conduction_band_eV": 3.4}]}, "ground_state": {"method": "r²SCAN", "program": "our DFT code", "energy_above_hull_meV_per_atom": 0, "magnetic_order": "none"}, "notes_on_the_results": {"notes": ["By its imaginary polar vibration the perfect crystal would distort at 0 K, and these numbers are for the undistorted form.", "Charges from +2 to −2 were calculated, in a supercell of 96 atoms whose images lie 10.9 Å apart. There, at one mean-value k-point, away from Γ, VASP relaxed 19 defect structures with PBEsol, and then, with r²SCAN, the best at each charge that the defect held. A relaxation stops, often at its first step in the second functional, once it is predicted to gain under 4 meV more in the first or 8 meV in the second, and that gain is counted. One that runs out of steps may have up to 50 meV left. The size correction (after Kumagai and Oba) uses a static permittivity taken as 9 to 59 by axis. In our DFT code's perturbation theory with r²SCAN a polar vibration is imaginary, at 43i cm⁻¹, so the crystal has no static permittivity of its own, and that vibration is taken as real and very soft. Of three sites it is on the one that is lowest at a charge of −2, by 0.06 and 0.29 eV in PBEsol. Its other charges were started only there, and on another site its levels may differ.", "VASP then ran DD-RSH-CAM on five of the defect's structures and on the perfect cell, with the atoms held. Those are the states that were stable in r²SCAN or might become so, and the hybrid hasn't tested any other charge. The valence-band top is the perfect cell's highest level, moved by r²SCAN's step from its k-point to the true top, and the gap of 8.9 eV is DD-RSH-CAM's by our DFT code. DD-RSH-CAM's share of exact exchange falls from 100% at short range to 35% at long range, which is the inverse of the crystal's electronic permittivity, and is half way between at 0.3 Å.", "As the Fermi level rises through the gap, the defect's charge goes from +2 to +1, then 0, then −2. (+2/+1) lies 4.63 eV above the valence-band top and 4.27 eV below the conduction-band bottom. (+1/0) lies 4.84 eV above the valence-band top and 4.06 eV below the conduction-band bottom. (0/−2) lies 5.49 eV above the valence-band top and 3.40 eV below the conduction-band bottom. It takes more than one electron at once (negative U), and there the charge −1 lies 0.37 eV higher.", "Counting from the valence-band top, the study from r²SCAN's energies, in HSE06's gap of 6.2 eV, has (+2/+1) at 2.80 eV; (+1/0) at 3.18 eV; (0/−1) at 3.87 eV; (−1/−2) at 3.89 eV. That puts (+2/+1) 3.43 eV, (+1/0) 3.05 eV, (0/−1) 2.36 eV and (−1/−2) 2.34 eV below HSE06's conduction-band bottom.", "At a charge of −2, it has 1 S at 1.62 Å and 3 Zn at 1.96 to 2.09 Å, where O had 1 S at 1.47 Å and 1 Zn at 1.97 Å, and lies 0.3 Å off the site, and 2 Zn atoms have moved 1.1 Å towards the defect's site. At a charge of 0, it has 1 O at 1.22 Å, where O had 1 S at 1.47 Å (of which 1 S is now 1.87 Å away), and lies 0.3 Å off the site, and one S atom has moved 1.3 Å off its site. At a charge of +1, with one unpaired electron and 82% of the atoms' spin on one S and three O, it has 1 O at 1.17 Å, where O had 1 S at 1.47 Å (of which 1 S is now 2.12 Å away), and lies 0.5 Å off the site, and one S atom has moved 1.3 Å off its site. At a charge of +2, it has 1 O at 1.13 Å, where O had 1 S at 1.47 Å (of which 1 S is now 2.83 Å away), and lies 0.8 Å off the site, and one S atom has moved 1.6 Å off its site.", "At a charge of +2, DD-RSH-CAM leaves a force of 2.9 eV/Å, net of any in the perfect cell, on an atom, so that state might gain up to some tenths of an eV by relaxing.", "The charge +1 is stable by only 0.10 eV, which is within this method's error, so it may not be stable at all. In our tests on nine oxides of Zn, Cd or main-group metals, DD-RSH-CAM's gap was always wider than the measured one, by 0.7 eV on average. So this gap may be too wide, and levels may lie nearer one edge or both than is given.", "Another form of this crystal is 2 meV per atom lower, so this one may be unstable to a distortion that this supercell can't hold."]}, "run_times": {"this_property": ["Our DFT code, r²SCAN DFPT permittivity and Born charges with their ground state (24 atoms, 36 k-points, further k-points of its own for the field's response): 17 s on 16 vCPUs (AMD EPYC).", "Our DFT code, RPA@r²SCAN dielectric matrix at one q-point with its ground state (24 atoms, 2 k-points, 1,143 empty bands, 150 eV screening cutoff): 81 s on 16 vCPUs (Intel Xeon).", "Our DFT code, DD-RSH-CAM single point (24 atoms, 24 k-points): 2.1 min on 16 vCPUs (Intel Xeon).", "Our DFT code, r²SCAN single point (24 atoms, 36 k-points): 9 s on 4 vCPUs (Intel Xeon 6975P-C).", "Our DFT code, HSE06 single point (24 atoms, 24 k-points): 26 s on 16 vCPUs (AMD EPYC).", "Our DFT code, r²SCAN single point with band energies (24 atoms, 90 k-points, bands at 4 k-points): 14 s on 4 vCPUs (Intel Xeon).", "Our DFT code, r²SCAN DFPT Γ-point phonons, permittivity and Born charges with their ground state (24 atoms, 36 k-points, further k-points of its own for the field's response): 46 s on 16 vCPUs (AMD EPYC).", "pydefect, finite-size charge corrections, 22 runs: 2 to 4 s each on 4 vCPUs, summing to 61 s.", "Its runs, timed or not, include those on the perfect crystal, and the semilocal search for the defect's structures."]}}